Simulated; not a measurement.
{"formula": "Hf3FeAl3Ge2", "space_group": "P-62m", "property": "Bader charges", "method": {"name": "r²SCAN, with Bader's analysis of the density", "program": "our DFT code", "known_error": "In our tests on over 100 crystals, our DFT code's and VASP's mean charges of an element differed by 0.01 e in the median, and by about 0.3 e at most, in perchlorates, where our DFT code's match a calculation with all the electrons."}, "notes": ["A Bader charge is not an oxidation state: in a salt it's usually smaller, and in an alloy it also counts how the atoms share the space.", "Our own script averages the atoms' charges, and gives any maximum of the density on a bond between two like atoms of a non-metal or metalloid to those atoms.", "Electrons between the atoms, as in an electride, count as an atom's unless the density has a maximum there.", "The values leave out spin–orbit coupling.", "The remaining notes are on the crystal's structure and ground state.", "r²SCAN puts the magnetic metals Cr, Fe and Co too low in energy beside many of their compounds, so one that has been made can seem unstable, most of all where that element is among its competing phases.", "r²SCAN can give a metal moments that are too large, or that the real one lacks, and can choose the wrong order."], "caution": "The crystal's structure or ground state is in some doubt; see the notes after the results.", "values": {"mean_charges_e": {"Hf": 1.38, "Fe": -3.6, "Al": 1.4, "Ge": -2.37}, "mean_basin_volumes_Å3": {"Hf": 15.1, "Fe": 25.7, "Al": 8.7, "Ge": 25.7}}, "structure": {"cell": {"a": 6.621, "c": 3.914}, "sites": [["Hf", "3f", 0.3933, 0, 0], ["Fe", "1a", 0, 0, 0], ["Al", "3g", 0.7675, 0, 0.5], ["Ge", "2d", "1/3", "2/3", 0.5]], "relaxed_in": "r²SCAN", "starting_structure": "a calculated one from the Alexandria database"}, "ground_state": {"method": "r²SCAN", "program": "our DFT code", "energy_above_hull_meV_per_atom": 38, "magnetic_order": "antiferromagnetic", "kind_of_order_is_decided_in_this_method": false}, "notes_on_the_results": {"notes": ["The remaining notes are on the crystal's structure and ground state.", "The magnetic order is undecided, since the lowest states are too close to rank with confidence."]}, "run_times": {"this_property": ["Our DFT code, r²SCAN single point with Bader charges (36 atoms, 256 k-points, spin-polarised): 5.4 min on 16 vCPUs (AMD EPYC)."]}}